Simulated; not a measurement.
{"material": "amorphous Si₀.₉Sn₀.₁O₂ on GaN", "family": "amorphous insulators on GaN and silicon carbide", "design": {"channel": "GaN", "host": "Si", "guest": "Sn", "share": 0.1, "nitrogen": 0}, "what": "one cell of amorphous Si₀.₉Sn₀.₁O₂", "formula": "Sn4O78Si35", "method": "Quenched from the melt with the learned potential PET-MAD, which also gave the vibrations, and relaxed with its cell in r²SCAN (our DFT code). The gap with vibrations is from one snapshot, so its difference from the gap at rest is noisy. A gap is at Γ. It passes over one filled level for every 20 anions, and up to as many empty ones that are spread over fewer than ten atoms. The optical permittivity is from r²SCAN in VASP.", "check_against_measurements": {"summary": "Barriers for holes were compared with 18 photoemission values from three groups, mostly of simple oxides on GaN. A change of insulator within one group's values was 0.63 eV off, against 1.03 eV for predicting no change, but among the metal oxides alone it was hardly better than predicting no change. Barriers for electrons failed the same check (1.6 eV off, no better than no change), and oxynitrides, the interface's own dipole and the other properties are unchecked.", "properties": {"barrier for holes": {"bar": "missed, with an error in a change of 0.63 eV, where 0.5 was allowed and predicting no change gives 1.03", "least_change_taken_as_resolved": "0.65 eV"}}, "failed": {"barrier for electrons": "an error in a change of 1.63 eV, against a bar of 0.50 and 1.60 for predicting no change"}}, "known_limit": "Against 12 measured cases on GaN and SiC, ten of this method's conduction edges were within about 0.8 eV, as often high as low. MgO's was about 3 eV too low, and that of an oxide of Al and Ti 1.5 eV too high. So a change in the barrier for electrons between insulators was no better than predicting none.", "caveats": ["By our own rule, a cell is partly crystallised if its cations' strongest Bragg peak is over half a perfect crystal's. Glassy ones have 0.15 to 0.4 of it, and some lie between.", "The hybrid's gaps of these glasses can miss those of real films by about 2 eV either way. Silica's is 9.9 eV against a measured 8.9 (Afanas'ev and Stesmans, 2000), and MgO's barriers on GaN are 2.3 eV for holes and 0.1 for electrons, against a measured 1.2 and 2.8 (Supardan and colleagues, 2019)."], "quench_ps": 13.8, "partly_crystallised": false, "density_g_cm3": 2.52, "optical_permittivity_zz": 2.204, "gap_ev": {"r2scan": 5.67, "hse06": 6.888, "dielectric_dependent_pbe0": 9.907, "dielectric_dependent_pbe0_with_vibrations": 9.82}, "cations": {"Si": {"anions_around": 4.0, "median_bond_angstrom": 1.622}, "Sn": {"anions_around": 4.25, "median_bond_angstrom": 1.954}}, "largest_force_left_ev_angstrom": 0.027, "structure_from_learned_potential": {"lattice_angstrom": [[12.177, 0.0, 0.0], [0.0, 12.177, 0.0], [0.0, 0.0, 12.177]], "sites_fractional": [["O", 0.3517, 0.0983, 0.9054], ["Si", 0.2379, 0.9438, 0.548], ["O", 0.7392, 0.2839, 0.2516], ["O", 0.7882, 0.521, 0.053], ["Si", 0.7353, 0.2143, 0.9527], ["O", 0.112, 0.9557, 0.2179], ["Si", 0.5229, 0.3155, 0.9662], ["O", 0.0099, 0.0664, 0.0578], ["O", 0.3787, 0.2338, 0.2168], ["Si", 0.8187, 0.8584, 0.7749], ["O", 0.5202, 0.5892, 0.6585], ["O", 0.2283, 0.2111, 0.5508], ["O", 0.7487, 0.3869, 0.4367], ["O", 0.6148, 0.8356, 0.1949], ["O", 0.7385, 0.1266, 0.445], ["O", 0.1733, 0.1964, 0.7626], ["O", 0.8327, 0.1866, 0.0381], ["O", 0.6819, 0.4893, 0.2411], ["Si", 0.0858, 0.9534, 0.3486], ["Si", 0.147, 0.1503, 0.6341], ["O", 0.017, 0.3437, 0.8377], ["O", 0.2175, 0.6624, 0.4691], ["O", 0.6849, 0.9213, 0.5106], ["O", 0.385, 0.4395, 0.7486], ["O", 0.0249, 0.3166, 0.3866], ["Si", 0.7813, 0.4156, 0.7893], ["Sn", 0.4863, 0.5687, 0.9844], ["O", 0.0269, 0.2189, 0.6393], ["Si", 0.2943, 0.4145, 0.0399], ["Si", 0.0617, 0.3813, 0.9583], ["O", 0.7778, 0.8544, 0.3224], ["Si", 0.296, 0.7072, 0.565], ["O", 0.5158, 0.528, 0.4229], ["Si", 0.4296, 0.112, 0.2236], ["Si", 0.4923, 0.6545, 0.4178], ["O", 0.5611, 0.1084, 0.2386], ["O", 0.393, 0.0428, 0.1149], ["Si", 0.0901, 0.9645, 0.0862], ["O", 0.1682, 0.2088, 0.2764], ["Sn", 0.0637, 0.6918, 0.4395], ["O", 0.0278, 0.2849, 0.0424], ["O", 0.4184, 0.7156, 0.5065], ["O", 0.386, 0.1886, 0.6983], ["Si", 0.6534, 0.0406, 0.7776], ["O", 0.7742, 0.3132, 0.872], ["Sn", 0.6376, 0.2028, 0.3436], ["O", 0.1957, 0.9369, 0.422], ["Si", 0.9553, 0.1839, 0.0884], ["O", 0.7226, 0.5448, 0.5769], ["Si", 0.4356, 0.1449, 0.8108], ["Si", 0.2976, 0.0738, 0.0234], ["O", 0.1554, 0.0179, 0.6208], ["O", 0.5424, 0.0794, 0.4802], ["O", 0.3725, 0.0699, 0.3375], ["O", 0.6993, 0.9149, 0.7813], ["Si", 0.409, 0.568, 0.7344], ["Si", 0.4383, 0.0097, 0.4331], ["O", 0.8911, 0.8928, 0.664], ["O", 0.8884, 0.4458, 0.2851], ["O", 0.3437, 0.5372, 0.0497], ["O", 0.6595, 0.4657, 0.7677], ["O", 0.4595, 0.6996, 0.294], ["Si", 0.0863, 0.2998, 0.7337], ["O", 0.2465, 0.8241, 0.6041], ["O", 0.5945, 0.627, 0.0872], ["O", 0.31, 0.6317, 0.6716], ["O", 0.3984, 0.3312, 0.0155], ["O", 0.1937, 0.4025, 0.9525], ["O", 0.8515, 0.514, 0.8461], ["O", 0.9026, 0.6861, 0.9821], ["Si", 0.8062, 0.4434, 0.5462], ["Si", 0.4941, 0.4016, 0.4744], ["Si", 0.5373, 0.8073, 0.2964], ["O", 0.9555, 0.1951, 0.2209], ["O", 0.9266, 0.4756, 0.5013], ["O", 0.056, 0.5521, 0.3583], ["O", 0.5716, 0.4375, 0.9603], ["O", 0.522, 0.0432, 0.7914], ["O", 0.8182, 0.8572, 0.0991], ["Si", 0.7051, 0.5746, 0.1414], ["Si", 0.7643, 0.4026, 0.3019], ["Si", 0.9079, 0.8165, 0.0052], ["Sn", 0.3091, 0.3257, 0.6465], ["O", 0.0282, 0.853, 0.0461], ["O", 0.7145, 0.1089, 0.8732], ["O", 0.4876, 0.9047, 0.3651], ["O", 0.5733, 0.3929, 0.5823], ["O", 0.2064, 0.9757, 0.0218], ["O", 0.2387, 0.3796, 0.1563], ["O", 0.8783, 0.8774, 0.8912], ["O", 0.2317, 0.179, 0.0727], ["O", 0.6143, 0.7419, 0.4033], ["O", 0.9998, 0.7056, 0.5876], ["O", 0.6829, 0.0857, 0.6544], ["Si", 0.7484, 0.8085, 0.1994], ["Si", 0.8862, 0.7636, 0.6195], ["Si", 0.7273, 0.8192, 0.4402], ["Si", 0.6169, 0.5005, 0.6482], ["O", 0.7659, 0.6781, 0.201], ["O", 0.4364, 0.6339, 0.8486], ["O", 0.3652, 0.9819, 0.5378], ["O", 0.8234, 0.381, 0.6645], ["O", 0.811, 0.7474, 0.509], ["O", 0.035, 0.0764, 0.3797], ["O", 0.6246, 0.2463, 0.0228], ["Si", 0.2513, 0.2508, 0.1841], ["Si", 0.0437, 0.1997, 0.3206], ["O", 0.8186, 0.7281, 0.7325], ["O", 0.019, 0.8371, 0.3752], ["Si", 0.886, 0.5545, 0.968], ["O", 0.3693, 0.3966, 0.5123], ["Si", 0.981, 0.444, 0.382], ["Si", 0.6669, 0.053, 0.5283], ["O", 0.1632, 0.3953, 0.6839], ["O", 0.0002, 0.4933, 0.9965], ["O", 0.5284, 0.3118, 0.3851], ["O", 0.5073, 0.2483, 0.8545]]}, "structure_after_r2scan": {"lattice_angstrom": [[12.361, 0.108, 0.012], [0.108, 12.017, -0.222], [0.012, -0.222, 12.007]], "sites_fractional": [["O", 0.3503, 0.0931, 0.9006], ["Si", 0.2391, 0.9431, 0.5428], ["O", 0.7394, 0.2783, 0.2461], ["O", 0.7857, 0.5178, 0.0501], ["Si", 0.7342, 0.2151, 0.9564], ["O", 0.1149, 0.9549, 0.2107], ["Si", 0.5208, 0.3159, 0.9718], ["O", 0.0132, 0.0664, 0.0489], ["O", 0.376, 0.2335, 0.2194], ["Si", 0.8183, 0.8584, 0.7726], ["O", 0.5202, 0.5929, 0.6676], ["O", 0.2326, 0.2118, 0.5466], ["O", 0.7486, 0.3841, 0.4348], ["O", 0.6168, 0.838, 0.193], ["O", 0.7319, 0.1234, 0.4427], ["O", 0.1764, 0.1992, 0.7598], ["O", 0.835, 0.1889, 0.0377], ["O", 0.6849, 0.4894, 0.2416], ["Si", 0.0912, 0.9494, 0.343], ["Si", 0.1496, 0.1543, 0.6284], ["O", 0.0209, 0.3459, 0.8418], ["O", 0.2233, 0.6569, 0.4653], ["O", 0.6811, 0.9212, 0.5165], ["O", 0.3864, 0.4423, 0.7519], ["O", 0.0228, 0.3136, 0.3921], ["Si", 0.7791, 0.4113, 0.7893], ["Sn", 0.4798, 0.5722, 0.9922], ["O", 0.033, 0.2275, 0.6354], ["Si", 0.293, 0.4176, 0.0491], ["Si", 0.0623, 0.3839, 0.9658], ["O", 0.775, 0.8595, 0.3253], ["Si", 0.2992, 0.7063, 0.5636], ["O", 0.5167, 0.5275, 0.4216], ["Si", 0.4274, 0.11, 0.2235], ["Si", 0.4947, 0.6557, 0.4146], ["O", 0.5576, 0.1044, 0.2344], ["O", 0.3891, 0.0387, 0.1127], ["Si", 0.0917, 0.9625, 0.078], ["O", 0.1674, 0.2066, 0.2762], ["Sn", 0.0725, 0.6901, 0.4347], ["O", 0.0272, 0.2877, 0.048], ["O", 0.4197, 0.7176, 0.5059], ["O", 0.3881, 0.1906, 0.697], ["Si", 0.6508, 0.0391, 0.7778], ["O", 0.7715, 0.3088, 0.8708], ["Sn", 0.6384, 0.2007, 0.3375], ["O", 0.2016, 0.9302, 0.4137], ["Si", 0.9563, 0.1843, 0.0872], ["O", 0.719, 0.5451, 0.5813], ["Si", 0.4342, 0.1413, 0.8088], ["Si", 0.2964, 0.0701, 0.0194], ["O", 0.1529, 0.0204, 0.6121], ["O", 0.5385, 0.0831, 0.4882], ["O", 0.3734, 0.0713, 0.3395], ["O", 0.698, 0.9118, 0.776], ["Si", 0.4085, 0.5722, 0.7396], ["Si", 0.4381, 0.013, 0.4367], ["O", 0.8889, 0.8944, 0.6619], ["O", 0.8881, 0.4397, 0.2841], ["O", 0.3404, 0.5422, 0.06], ["O", 0.6597, 0.4656, 0.7718], ["O", 0.4636, 0.6997, 0.2898], ["Si", 0.0915, 0.3058, 0.7352], ["O", 0.2459, 0.8252, 0.602], ["O", 0.5931, 0.6275, 0.0919], ["O", 0.3127, 0.6345, 0.6722], ["O", 0.3976, 0.3335, 0.0225], ["O", 0.1921, 0.4051, 0.9621], ["O", 0.8534, 0.5085, 0.8446], ["O", 0.8949, 0.6871, 0.9807], ["Si", 0.8035, 0.4429, 0.5469], ["Si", 0.4938, 0.4027, 0.4738], ["Si", 0.5408, 0.8073, 0.2942], ["O", 0.9572, 0.1896, 0.2221], ["O", 0.9205, 0.4794, 0.5028], ["O", 0.0551, 0.5454, 0.3577], ["O", 0.5644, 0.4393, 0.9601], ["O", 0.5209, 0.0379, 0.7856], ["O", 0.8206, 0.8626, 0.1029], ["Si", 0.7041, 0.574, 0.1416], ["Si", 0.7655, 0.3993, 0.2993], ["Si", 0.9061, 0.8189, 0.0039], ["Sn", 0.3116, 0.3285, 0.6458], ["O", 0.0278, 0.8505, 0.0389], ["O", 0.7085, 0.1044, 0.8802], ["O", 0.4911, 0.9066, 0.3667], ["O", 0.5718, 0.3936, 0.5824], ["O", 0.2069, 0.9716, 0.0135], ["O", 0.2385, 0.3827, 0.166], ["O", 0.8742, 0.881, 0.8915], ["O", 0.2322, 0.1796, 0.0706], ["O", 0.616, 0.7404, 0.4014], ["O", 0.0039, 0.7079, 0.5815], ["O", 0.6827, 0.092, 0.6586], ["Si", 0.7491, 0.8119, 0.1994], ["Si", 0.8889, 0.7626, 0.6144], ["Si", 0.7263, 0.8185, 0.4417], ["Si", 0.6156, 0.5017, 0.6529], ["O", 0.7664, 0.6795, 0.1996], ["O", 0.4297, 0.64, 0.8583], ["O", 0.3632, 0.9829, 0.5388], ["O", 0.8197, 0.3754, 0.6616], ["O", 0.8123, 0.7443, 0.5043], ["O", 0.0401, 0.0735, 0.3811], ["O", 0.6258, 0.2528, 0.0288], ["Si", 0.2503, 0.2513, 0.1871], ["Si", 0.0454, 0.196, 0.3219], ["O", 0.825, 0.7258, 0.7282], ["O", 0.0266, 0.8325, 0.3664], ["Si", 0.8836, 0.5535, 0.9688], ["O", 0.3706, 0.3991, 0.5119], ["Si", 0.9781, 0.4416, 0.3838], ["Si", 0.6625, 0.0556, 0.5308], ["O", 0.1681, 0.4013, 0.6896], ["O", 0.9978, 0.4976, 0.0037], ["O", 0.5285, 0.3104, 0.3809], ["O", 0.5062, 0.2415, 0.8607]]}, "run_times": ["r²SCAN and HSE06 on the channel's crystal in our DFT code (4 atoms): 11 s on 16 vCPUs (Intel Xeon).", "melt, quench and vibrations of the glass with PET-MAD, 6 runs (117 atoms): 1,488 to 1,783 s each on 4 vCPUs (Intel Xeon).", "r²SCAN relaxation of the glass in our DFT code, 6 runs (117 atoms): 205 to 580 s each on 16 vCPUs (AMD EPYC, Intel Xeon).", "levels of the glass in our DFT code, once with HSE06 and twice with dielectric-dependent PBE0, 6 runs (117 atoms): 222 to 464 s each on 16 vCPUs (AMD EPYC).", "melt and quench of the insulator on the channel with PET-MAD, 10 runs (297 atoms): 711 to 2,022 s each on 16 vCPUs (AMD EPYC, Intel Xeon).", "r²SCAN relaxation of the stack in our DFT code, 10 runs (387 atoms): 517 to 1,446 s each on 16 vCPUs (AMD EPYC, Intel Xeon)."]}